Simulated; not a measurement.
{"formula": "Ba3Fe3Se7", "space_group": "P6_3mc", "property": "altermagnetism and spin splitting", "method": {"name": "r²SCAN+rVV10", "program": "dft", "known_error": "Its classing of a given order agreed with a second analysis for all 137 antiferromagnets in our tests, and r²SCAN overstated the largest splitting by 40% in the one metal that we set against photoemission (Yang et al., arXiv:2405.12575)."}, "notes": ["These values belong to the calculated collinear order, which may well not be the real one, and another order would have others.", "A mean splitting is over a k-mesh with points where symmetry allows no splitting, which in our tests made it typically 5% too low, and can hide most of a small one.", "The remaining notes are on the crystal's structure and ground state.", "A non-collinear magnetic order, of which none was calculated, may be lower.", "Without a U, the gap in r²SCAN+rVV10 of a compound with moments on an open d shell can be several times too narrow.", "r²SCAN+rVV10 can choose the wrong magnetic order, or give one to a crystal that really has none."], "caution": "The crystal's structure or ground state is in some doubt; see the notes after the results.", "structure": {"cell": {"a": 10.895, "c": 7.289}, "sites": [["Ba", "6c", 0.1854, 0.8146, 0], ["Fe", "6c", 0.2482, 0.7518, 0.4856], ["Se", "2b", "1/3", "2/3", 0.7391], ["Se", "6c", 0.1308, 0.8692, 0.5811], ["Se", "6c", 0.4556, 0.5444, 0.3122]], "relaxed_in": "r²SCAN+rVV10", "starting_structure": "a measured one from the Crystallography Open Database"}, "values": {"is_altermagnet": true, "largest_spin_moment_within_a_sphere_μB": 3.34, "wave_type": "d", "mean_splitting_in_the_top_1_eV_of_filled_states_eV": 0.018, "mean_splitting_in_the_bottom_1_eV_of_empty_states_eV": 0.009, "largest_splitting_in_those_filled_states_eV": 0.116, "is_clearly_below_other_sorts_of_order": null, "best_other_order_less_best_altermagnet_meV_per_magnetic_atom": 0.8}, "ground_state": {"method": "r²SCAN+rVV10", "program": "dft", "energy_above_hull_meV_per_atom": 0, "magnetic_order": "antiferromagnetic"}, "notes_on_the_results": {"notes": ["In the calculated order, spins are opposed in 2/3 of the Fe–Fe pairs at 2.78 Å. The real crystal's pattern can be another.", "It is an altermagnet, of d-wave type. No translation or inversion takes one spin's atoms to the other's, but a glide reflection does. So the two spins' bands are split, with a sign that changes across two surfaces through Γ. Of the orders that were searched, the best that isn't an altermagnet lies 0.8 meV per Fe higher. An order that alternates from cell to cell is no altermagnet. For each of the 5 distinct ways to double the cell, the one that is most like this order was also run, with no atom moved from this order's own relaxed structure. The lowest of those, which alternates across the (100) planes, lies 2.3 meV per Fe higher. The energy that is given for the best other order counts the lowest of the doubled cells too.", "The splittings leave out spin–orbit coupling, and are between each band and the same band of the other spin at its k-point. The largest splitting found in the top 1 eV of the filled states is 0.12 eV, between −0.55 and −0.43 eV from the valence top, at M. Bands are paired in order of energy, which understates a splitting where they cross.", "The remaining notes are on the crystal's structure and ground state.", "In its magnetic order, a distortion strains the crystal by up to 1.6% and shifts atoms by up to 0.08 Å, which is averaged out in the structure that is given."]}, "run_times": {"this_property": ["r²SCAN+rVV10 single point, 6 runs (spin-polarised): from 87 s (26 atoms, 48 k-points) to 2.0 min (52 atoms, 24 k-points) on 16 vCPUs (AMD EPYC), summing to 11 min."]}}